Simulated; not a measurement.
{"formula": "CsLiIn2I8", "space_group": "P-3", "property": "electric field gradients and quadrupole couplings", "method": {"name": "r²SCAN+rVV10", "program": "dft", "known_error": "In our tests on 74 crystals, 83 quadrupole couplings of various elements lay typically 10% from the measured ones, and within 25% four times in five, though small ones can be far off."}, "notes": ["The gradients are for atoms at rest. Vzz is the tensor's principal value of largest size. A coupling is the size of eQVzz/h, for the isotope's tabulated quadrupole moment Q (Stone, IAEA, INDC(NDS)-0833, 2021). A site's number counts its element's sites in the structure's order.", "Spin–orbit coupling is left out, which can move the gradients at and beside In and I. In our tests it moved some heavy elements' by next to nothing, and Bi's in Bi₂Se₃ by over half.", "The remaining notes are on the crystal's structure and ground state.", "The gap of a halide in r²SCAN+rVV10 is typically 25 to 35% too narrow, by our tests.", "With spin–orbit coupling a gap in r²SCAN+rVV10 is usually too narrow, so it needn't be nearer the real one than the gap without."], "values": {"sites": {"Cs": {"Vzz_1e21_V_per_m2": 0.03, "asymmetry": 0.0, "isotope": "133Cs", "quadrupole_coupling_size_MHz": 0.0025, "highest_NQR_line_MHz": 0.0005}, "Li": {"Vzz_1e21_V_per_m2": 0.0}, "In": {"Vzz_1e21_V_per_m2": -0.32, "asymmetry": 0.0, "isotope": "115In", "quadrupole_coupling_size_MHz": 6.06, "highest_NQR_line_MHz": 1.01}, "I1": {"Vzz_1e21_V_per_m2": 54.6, "asymmetry": 0.0, "Vzz_axis": "along c (towards a neighbouring In)", "isotope": "127I", "quadrupole_coupling_size_MHz": 908, "highest_NQR_line_MHz": 272}, "I2": {"Vzz_1e21_V_per_m2": 54.3, "asymmetry": 0.1, "Vzz_axis": "towards a neighbouring In", "isotope": "127I", "quadrupole_coupling_size_MHz": 903, "highest_NQR_line_MHz": 270}}}, "structure": {"cell": {"a": 7.394, "c": 10.451}, "sites": [["Cs", "1a", 0, 0, 0], ["Li", "1b", 0, 0, 0.5], ["In", "2d", "1/3", "2/3", 0.2573], ["I", "2d", "1/3", "2/3", -0.0039], ["I", "6g", 0.022, 0.334, 0.6676]], "relaxed_in": "r²SCAN+rVV10", "starting_structure": "a calculated one from the Alexandria database"}, "ground_state": {"method": "r²SCAN+rVV10", "program": "dft", "energy_above_hull_meV_per_atom": 0, "magnetic_order": "none"}, "notes_on_the_results": {"notes": ["By Löwdin's projections, I1's p orbital along the axis of Vzz holds 1.50 electrons, and the two across it 1.88 each on average; I2's p orbital along the axis of Vzz holds 1.51 electrons, and the two across it 1.89 each on average. These counts move charge from anions to cations, so they compare only between sites with like neighbours, and to about 0.03 electron. In our tests such counts followed large changes of a gradient, but not always those of about 10%.", "At Li, Vzz is under 0.005 in size, and is counted as zero."]}, "run_times": {"this_property": ["r²SCAN+rVV10 single point with electric field gradients (12 atoms, 81 k-points): 42 s on 4 vCPUs (Intel Xeon).", "r²SCAN+rVV10 single point (12 atoms, 81 k-points): 72 s on 4 vCPUs (Intel Xeon).", "Together these used 7.6 vCPU-minutes."]}}